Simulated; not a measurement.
{"formula": "LuBi(BO3)2", "space_group": "R-3", "property": "point defect", "of": {"defect": "Si on B's site"}, "method": {"name": "r²SCAN supercell at one k-point, searched from several starting structures in PBEsol, corrected for its size, and set against HSE06's band edges", "program": "VASP 6.6.1, with our DFT code for the band edges and the permittivity, and pydefect 0.10.1 for the correction"}, "notes": ["Charges from +1 to −3 were calculated, in a supercell of 60 atoms whose images lie 9.5 Å apart. There, at one mean-value k-point, away from Γ, VASP relaxed 15 defect structures with PBEsol, and then, with r²SCAN, the best at each charge that the defect held. A relaxation stops, often at its first step in the second functional, once it is predicted to gain under 4 meV more in the first or 8 meV in the second, and that gain is counted. One that runs out of steps may have up to 50 meV left. The size correction (after Kumagai and Oba) uses a static permittivity of 17.0 to 19.6 by axis.", "The band edges are HSE06's, by our DFT code, 5.2 eV apart. Aligned by the mean electrostatic potential, HSE06's valence-band top lies 0.61 eV below r²SCAN's, and its conduction-band bottom 0.27 eV above r²SCAN's, whose gap is 4.37 eV with the supercell's settings. These values leave out spin–orbit coupling, which narrows the ground state's gap by 0.92 eV. Unless it is said below, a deep level stays put while those edges move, so its depth changes by that edge's shift.", "Only the nearest neighbours are listed, so longer bonds may be left out.", "The remaining notes are on the crystal's structure and ground state.", "With spin–orbit coupling a gap in r²SCAN is usually too narrow, so it needn't be nearer the real one than the gap without."], "caution": "Some of these results are doubtful; see the notes after them.", "structure": {"cell": {"a": 5.025, "c": 16.617}, "sites": [["Lu", "3a", 0, 0, 0], ["Bi", "3b", 0, 0, 0.5], ["B", "6c", 0, 0, 0.2528], ["O", "18f", 0.0215, 0.2844, 0.7473]], "relaxed_in": "r²SCAN", "starting_structure": "a calculated one, made by putting other elements into a structure from the Materials Project or the Crystallography Open Database and relaxing it with the learned potential PET-OMat"}, "values": {"stable_charges": null, "transition_levels": null, "formation_energy_with_fermi_level_at_valence_band_top_eV": null, "formation_energy_with_fermi_level_in_mid_gap_eV": null}, "ground_state": {"method": "r²SCAN", "program": "our DFT code", "energy_above_hull_meV_per_atom": 11, "magnetic_order": "none"}, "notes_on_the_results": {"notes": ["The defect's levels aren't settled, since at a charge of −3 the whole cell rearranged. Started from the same rearrangement, the perfect supercell gains nothing that matters in PBEsol, so the rearrangement is the defect's own, and reaches too far for this cell.", "The study goes on without counting those runs of the defect, so none of the numbers below is settled. That leaves no calculated state at a charge of −3, though one there may be stable. It may lie far lower, so any formation energy below may be far too high, and any charge beyond those that were calculated is a guess. As the Fermi level rises through the gap, the defect's charge goes from +1 to −1, then −2. (+1/−1) lies 3.35 eV above the valence-band top and 1.90 eV below the conduction-band bottom. It takes more than one electron at once (negative U), and there the charge 0 lies 0.60 eV higher. (−1/−2) lies 4.51 eV above the valence-band top and 0.74 eV below the conduction-band bottom. A missing state could only deepen the donor level.", "At a charge of +1, it has 4 O at 1.60 to 1.76 Å, where B had 3 O at 1.38 Å, and lies 0.6 Å off the site, and one O atom has moved 0.9 Å towards the defect's site. At a charge of −1, it has 3 O at 1.64 Å, where B had 3 O at 1.38 Å, and lies 0.5 Å off the site, and one Bi atom has moved 0.8 Å towards the defect's site. At a charge of −2, with one unpaired electron and 59% of the atoms' spin on one Bi, it has 3 O at 1.64 Å, where B had 3 O at 1.38 Å, and lies 0.4 Å off the site, and one Bi atom has moved 0.9 Å towards the defect's site.", "Formation energy, not settled: 2.33 eV with the Fermi level in mid-gap (−0.29 eV at the valence-band top and 0.42 eV at the conduction-band bottom), under the conditions of growth that favour the defect most, with chemical potentials, counted from the elements at 0 K, of −4.98 eV for Si and −3.31 eV for B, in equilibrium with elemental Bi, solid Bi₄O₃(BO₃)₂ from the Materials Project, solid Bi₃B₅O₁₂ from the Materials Project and solid Bi₄Si₃O₁₂ from the Materials Project. Where the energy is below zero, the defect would form until it had moved the Fermi level. These energies put the crystal 11 meV per atom above its competing phases of other formulas, which is within the functional's error, so it is taken as level with them, which narrows the chemical potentials' range or fixes them.", "At a charge of −2 the defect can capture a hole from the valence-band top, which frees 4.51 eV. Its luminescence isn't settled, since its levels aren't, so these numbers are only for information. The atoms then move, by 6.2 amu^½ Å in mass-weighted distance, and give 1.45 eV to phonons, so the emission peaks at 3.06 eV. Of that relaxation, 0.38 eV is the correction for the cell's size, mostly for the ions' polarisation beyond it. The motion and its forces are only those within the cell. By the forces that set off that motion, the phonons' mean energy is 44 meV, and so the Huang–Rhys factor is 33. That makes the band 0.60 eV wide at half its height in the cold, and 0.72 eV at 300 K. The two states' parabolas cross 1.6 eV up, which is the classical barrier to capture without light. Any error in HSE06's gap passes into these energies.", "At a charge of −3 at least one starting structure didn't settle, or rearranged the whole cell, and is left out.", "These further numbers aren't settled. A state at a charge of −3 isn't counted, since the whole cell rearranged. If it is counted, then by r²SCAN's own states, at +1, 0, −1, −2 and −3, (−1/−3) lies 1.05 eV below the conduction-band bottom.", "The remaining notes are on the crystal's structure and ground state.", "Without spin–orbit coupling, a wide gap in r²SCAN of an oxide of Bi is typically within about 10% of the measured edge of absorption."], "on_the_method": {"known_error": "Twenty donors' levels were 0.15 eV from measured ones on average, but the seven deeper than 0.1 eV were 0.4 off and the worst 1.4; formation energies were 0.5 eV off for Schottky and Frenkel pairs, nearly all in halides, and a like calculation of neutral oxygen vacancies was 0.8 eV off."}}, "run_times": {"this_property": ["Our DFT code, r²SCAN single point (10 atoms, 81 k-points): 4 s on 4 vCPUs (Intel Xeon).", "Our DFT code, HSE06 single point with band energies (10 atoms, 50 k-points, bands at 2 k-points): 34 s on 16 vCPUs (Intel Xeon).", "Our DFT code, r²SCAN single point with band energies (10 atoms, 196 k-points, bands at 4 k-points): 22 s on 4 vCPUs (Intel Xeon).", "Our DFT code, r²SCAN DFPT Γ-point phonons, permittivity and Born charges with their ground state (10 atoms, 81 k-points, further k-points of its own for the field's response): 17 s on 16 vCPUs (Intel Xeon).", "pydefect, finite-size charge corrections, 21 runs: 2 to 3 s each on 4 vCPUs, summing to 51 s.", "Its runs, timed or not, include those on the perfect crystal, and any on an element, but not those behind its hull of competing phases."]}}